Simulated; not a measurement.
{"formula": "GeS2", "space_group": "I4_1/acd", "property": "point defect", "of": {"defect": "P on S's site", "site": ["S", "16d", 0, 0.25, 0.0137]}, "method": {"name": "r²SCAN+rVV10 supercell at one k-point, searched from several starting structures in PBEsol, corrected for its size, and set against HSE06's band edges", "program": "VASP 6.6.1, with our DFT code for the band edges and the permittivity, and pydefect 0.10.1 for the correction", "known_error": "Twenty-four acceptors' levels were 0.26 eV from measured ones on average, and mostly too deep; formation energies were 0.5 eV off for Schottky and Frenkel pairs, nearly all in halides, and a like calculation of neutral oxygen vacancies was 0.8 eV off."}, "notes": ["Only the nearest neighbours are listed, so longer bonds may be left out.", "The remaining notes are on the crystal's structure and ground state.", "The gap in r²SCAN+rVV10 is typically 20 to 30% too narrow, by our tests."], "caution": "Some of these results are doubtful; see the notes after them.", "values": {"stable_charges": null, "transition_levels": null, "formation_energy_with_fermi_level_at_valence_band_top_eV": null, "formation_energy_with_fermi_level_in_mid_gap_eV": null}, "structure": {"origin_choice": 2, "cell": {"a": 11.046, "c": 18.837}, "sites": [["Ge", "32g", 0.0943, 0.1247, 0.3109], ["S", "16d", 0, 0.25, 0.0137], ["S", "16e", 0.2125, 0, 0.25], ["S", "32g", 0.0307, 0.0136, 0.8759]], "relaxed_in": "r²SCAN+rVV10", "starting_structure": "a calculated one from the Materials Project"}, "ground_state": {"method": "r²SCAN+rVV10", "program": "our DFT code", "energy_above_hull_meV_per_atom": 0, "magnetic_order": "none"}, "notes_on_the_results": {"notes": ["Charges from +1 to −1 were calculated, in a supercell of 48 atoms whose images lie 11.0 Å apart. There, at one mean-value k-point, away from Γ, VASP relaxed eleven defect structures with PBEsol, and then, with r²SCAN+rVV10, the best at each charge that the defect held. A relaxation stops, often at its first step in the second functional, once it is predicted to gain under 4 meV more in the first or 8 meV in the second, and that gain is counted. One that runs out of steps may have up to 50 meV left. The size correction (after Kumagai and Oba) uses a static permittivity of 6.4 to 6.8 by axis. Of three sites it is on the one that is lowest at a charge of −1, by 0.01 and 0.04 eV in PBEsol. Its other charges were started only there, and on another site its levels may differ.", "The band edges are HSE06's, by our DFT code, 3.4 eV apart. Aligned by the mean electrostatic potential, HSE06's valence-band top lies 0.47 eV below r²SCAN+rVV10's, and its conduction-band bottom 0.31 eV above r²SCAN+rVV10's, whose gap is 2.58 eV with the supercell's settings. Unless it is said below, a deep level stays put while those edges move, so its depth changes by that edge's shift.", "The defect's levels aren't settled, since at a charge of +1 the whole cell rearranged. Started from the same rearrangement, the perfect supercell gains nothing that matters in PBEsol, so the rearrangement is the defect's own, and reaches too far for this cell.", "The study goes on without counting those runs of the defect, so none of the numbers below is settled. As the Fermi level rises through the gap, the defect's charge goes from +1 to 0, then −1. (+1/0) lies 0.18 eV above the valence-band top and 3.17 eV below the conduction-band bottom. (0/−1) lies 2.08 eV above the valence-band top and 1.27 eV below the conduction-band bottom. A missing state could only deepen the acceptor level.", "At a charge of −1, it has 2 Ge at 2.24 Å, where S had 2 Ge at 2.23 Å. At a charge of 0, with one unpaired electron and 71% of the atoms' spin on one P, it has 2 Ge at 2.32 Å, where S had 2 Ge at 2.23 Å. At a charge of +1, it has 2 Ge at 2.37 Å, where S had 2 Ge at 2.23 Å, and lies 0.3 Å off the site.", "Formation energy, not settled: 1.14 eV with the Fermi level in mid-gap (0.95 eV at the valence-band top and −0.14 eV at the conduction-band bottom), under the conditions of growth that favour the defect most, with chemical potentials, counted from the elements at 0 K, of −0.09 eV for P and −0.60 eV for S, in equilibrium with solid GePS (structure by analogy). Where the energy is below zero, the defect would form until it had moved the Fermi level.", "At a charge of −1 the defect can capture a hole from the valence-band top, which frees 2.08 eV. Its luminescence isn't settled, since its levels aren't, so these numbers are only for information. The atoms then move, by 2.6 amu^½ Å in mass-weighted distance, and give 0.31 eV to phonons, so the emission peaks at 1.77 eV. Of that relaxation, 0.08 eV is the correction for the cell's size, mostly for the ions' polarisation beyond it. The motion and its forces are only those within the cell. By the forces that set off that motion, the phonons' mean energy is 40 meV, and so the Huang–Rhys factor is 7.9. That makes the band 0.26 eV wide at half its height in the cold, and 0.33 eV at 300 K. The two states' parabolas cross 2.5 eV up, which is the classical barrier to capture without light. Any error in HSE06's gap passes into these energies.", "At a charge of +1 at least one starting structure didn't settle, or rearranged the whole cell, and is left out. (+1/0) lies inside r²SCAN+rVV10's own valence band, and is in the gap only if it really stays put while that edge moves to HSE06's.", "These further numbers aren't settled. Another state at a charge of +1 isn't counted, since the whole cell rearranged. If it is counted, then by r²SCAN+rVV10's own states, at +1, 0 and −1, (+1/0) lies 0.27 eV above the valence-band top.", "Another form of this crystal is 2 meV per atom lower, so this one may be unstable to a distortion that this supercell can't hold."]}, "run_times": {"this_property": ["Our DFT code, r²SCAN single point (48 atoms, 2×2×2 k-mesh): 22 s on 4 vCPUs (AMD EPYC).", "Our DFT code, r²SCAN single point (48 atoms, 32 k-points): 20 s on 16 vCPUs (AMD EPYC).", "Our DFT code, r²SCAN single point with band energies, 4 runs (48 atoms): from 15 s (16 k-points, bands at 4 k-points) to 40 s (2×2×2 k-mesh, bands at 31 k-points) on 16 vCPUs (AMD EPYC), summing to 99 s.", "Our DFT code, HSE06 single point with band energies (48 atoms, 9 k-points, bands at 2 k-points): 3.8 min on 32 vCPUs (AMD EPYC).", "Our DFT code, r²SCAN DFPT Γ-point phonons, permittivity and Born charges with their ground state (48 atoms, 16 k-points, further k-points of its own for the field's response): 4.5 min on 16 vCPUs (AMD EPYC).", "pydefect, finite-size charge corrections, 12 runs: 2 to 3 s each on 4 vCPUs (Intel Xeon), summing to 26 s.", "Its runs, timed or not, include those on the perfect crystal, and any on an element, but not those behind its hull of competing phases."]}}